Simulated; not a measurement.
{"fragment": "WCl3", "formula": "WCl3", "face": "W(110)", "about": "Part of a network of reactions for the thermal atomic layer deposition of W on itself. The slab was cut from the crystal at rev-vdW-DF2's lattice (a = 3.172 Å), and is 6.7 Å thick, with its lowest 50% of atoms held. In rev-vdW-DF2's tests of this slab with Cl, CO and an adatom, a finer k-mesh than the energies' moved an energy of adsorption by up to 0.04 eV (2.1%), a wider cell (where the site was the same) by 0.010 eV (0.5%), and more held layers by 0.02 eV (0.8%), where the percentages are of those energies' mean size.", "method": "Plane-wave PAW DFT. rev-vdW-DF2 made the structures and vibrations, from starts that learned potentials proposed, and r²SCAN+rVV10, optB88-vdW and RPBE are single points on those structures. optB88-vdW is close kin to rev-vdW-DF2, so their agreement shows little, and RPBE has no dispersion, so it binds large fragments too weakly. A star marks what is adsorbed. Each fragment is alone in its cell on a clean face, where a film that grows is crowded and rough. Energies are electronic, with no zero-point energy unless they say so. The slab is W64, with its lowest 32 atoms held, in a cell of 1.14 nm² by 25 Å, with a dipole correction. Its k-mesh is 3×3 for structures and 3×3 for energies, which are extrapolated from a Gaussian smearing of 0.2 eV. Each energy had a search for lower electronic states. rev-vdW-DF2's also tested for a magnet, and the other methods have spin only where it found one. Free molecules and solids were relaxed in rev-vdW-DF2 too, in cells and meshes of their own, and each method has one cutoff for them and the slab. Atoms count as bonded within 1.22 times the sum of their covalent radii plus 0.1 Å, and hollows of different stacking aren't told apart. Wavenumbers are with the slab held still, so by the reduced mass the stretch of a bond to one of its atoms is too low, by up to about half where that atom is much the lighter.", "search": "The learned potential PET-MAD relaxed 112 starts, which were made by docking it at random sites. It then tried 64 changes to the lowest. Another learned potential relaxed 144 more starts. DFT relaxed 5 of the proposed structures.", "known_errors": ["Against 9 binding energies of H, O and small molecules on Ru, Rh and Ir, derived from measurements, the mean absolute error was 0.33 eV (29% of the mean size) in rev-vdW-DF2, 0.49 (43%) in r²SCAN+rVV10, 0.33 (29%) in optB88-vdW and 0.29 (25%) in RPBE. In rev-vdW-DF2, all of them were too strong. RPBE's error is mostly that of NH₃ and two alkanes, which it binds too weakly or not at all. In rev-vdW-DF2, 7 differences between them of over 0.2 eV (0.61 on average) were 25% off, and 100% had the right sign. So rev-vdW-DF2 missed our pass mark (0.2 eV and 25%, with differences under 50% off and 85% right in sign). Trends between faces are barely tested. No measured case had a halogen, a precursor or a large ligand, or was on Mo or a compound.", "In all 26 whole reactions that were checked against tabulated enthalpies (of metal halides, carbonyls and RuO₄), all four methods put the way from the gaseous precursor to the film too far uphill, by a mean 1.6 to 1.9 eV a molecule (47% to 57% of the mean size). Their spread doesn't show this error, and how it's shared among the steps is unknown.", "A random 75 early fragments were searched again, about three times as hard and from another seed. In rev-vdW-DF2 that found a state over 0.1 eV lower (3% of a mean formation energy) in 6 of them, by at most 0.8 eV. The larger ones among them had had about 50 to 65 starts on PET-MAD, where later ones have 112."], "first_starts_that_became_something_else_on_PET-MAD": {"WCl2* + Cl*": 75, "WCl* + 2 Cl*": 1}, "adsorption_energy_eV": {"reaction": "WCl3(g) → WCl3*", "unpaired_electrons_in_the_gas": 3, "rev-vdW-DF2": -5.78, "r²SCAN+rVV10": -5.81, "optB88-vdW": -5.67, "RPBE": -4.24, "range": "1.57 eV, 29% of their mean size (0.14 eV without RPBE)", "signs": "agree"}, "formation_energy_eV": {"reaction": "W(solid) + 3 HCl(g) → WCl3* + 1.5 H2(g)", "rev-vdW-DF2": -3.81, "r²SCAN+rVV10": -4.09, "optB88-vdW": -4.01, "RPBE": -2.76, "range": "1.33 eV, 36% of their mean size (0.28 eV without RPBE)", "signs": "agree"}, "desorption": {"about": "Whole, by detailed balance with an ideal gas, assuming that every collision sticks with no barrier, on 15 sites a nm². It may react sooner. The adsorbate's atoms vibrate harmonically on a rigid slab, with imaginary modes and those under 50 cm⁻¹ raised to that, which understates the entropy of what is loosely bound.", "°C": [200, 300, 400], "rev-vdW-DF2_zero_point_change_on_adsorbing_eV": 0.04, "free_energy_of_adsorption_at_10_Pa_eV": {"rev-vdW-DF2": [-4.31, -4.01, -3.72], "r²SCAN+rVV10": [-4.34, -4.05, -3.76], "optB88-vdW": [-4.2, -3.9, -3.61], "RPBE": [-2.77, -2.47, -2.18]}, "log10_rate_constant_per_s": {"rev-vdW-DF2": [-42.2, -31.7, -24.3], "r²SCAN+rVV10": [-42.5, -31.9, -24.5], "optB88-vdW": [-41.0, -30.7, -23.5], "RPBE": [-25.8, -18.1, -12.8], "range": [16.7, 13.8, 11.7], "range_without_RPBE": [1.5, 1.2, 1.0]}}, "in_rev-vdW-DF2": {"bonded": "W to 4 W; Cl to 1 W (×2)", "bonds_to_the_slab_Å": {"W1–W(s)": [2.54, 2.7, 2.95, 2.95], "Cl2–W(s)": [2.44], "Cl3–W(s)": [2.44]}, "own_bonds_Å": {"W1–Cl2": 2.43, "W1–Cl3": 2.43, "W1–Cl4": 2.35}, "bader_charge_e": -0.77, "bader_charges_e": {"W1": 0.83, "Cl2": -0.53, "Cl3": -0.53, "Cl4": -0.54}, "work_function_eV": {"clean": 5.02, "with_it": 5.52}, "d_band_centre_of_the_bonded_atoms_when_clean_eV": 0.0, "largest_move_of_a_slab_atom_Å": 0.13, "wavenumbers_cm-1": "33 61 80 83 123 131 158 221 233 285 286 328", "poses_and_their_eV_above_it_on_the_structures_mesh": [["W to 4 W; Cl to 1 W (×2)", 0.0], ["W to 4 W; Cl to 3 W; Cl to 1 W", 0.36], ["W to 3 W; Cl to 1 W; Cl to 2 W", 0.51], ["W to 3 W; Cl to 2 W (×2)", 0.52]], "structure_Å": "W1 0.00 0.00 2.08; Cl2 1.82 -1.53 2.56; Cl3 -2.05 1.21 2.56; Cl4 0.55 0.78 4.23; W(s) -1.02 -1.44 0.03; W(s) -1.89 1.14 0.12; W(s) 1.71 -1.40 0.12; W(s) 0.87 1.23 0.04"}, "doubts": ["Some of these results are doubtful; see the notes after them."], "notes_on_the_results": {"doubts": ["In DFT 1 of its 5 starts didn't stay whole, and the lowest of those became WCl2* + Cl*, so this minimum may be a high and short-lived one, whose energy is no guide to how strongly the face binds it."]}, "run_times": ["a search for a fragment's poses with the learned potential PET-MAD (68 atoms): 316 s on 16 vCPUs (Intel Xeon).", "relaxations with a learned potential, and not DFT (68 atoms): 25 s on one shared H100.", "rev-vdW-DF2 relaxation of a slab, 6 runs (64 to 68 atoms): 78 to 435 s each on 16 vCPUs (AMD EPYC, Intel Xeon).", "rev-vdW-DF2 single point on a slab, with a search for lower electronic states, 3 runs (64 to 68 atoms): 122 to 362 s each on 16 vCPUs (AMD EPYC, Intel Xeon).", "r²SCAN+rVV10 single point on a slab, with a search for lower electronic states, 2 runs (64 to 68 atoms): 151 to 261 s each on 16 vCPUs (AMD EPYC, Intel Xeon).", "optB88-vdW single point on a slab, with a search for lower electronic states, 2 runs (64 to 68 atoms): 45 to 49 s each on 16 vCPUs (AMD EPYC).", "RPBE single point on a slab, with a search for lower electronic states, 2 runs (64 to 68 atoms): 29 to 50 s each on 16 vCPUs (AMD EPYC).", "rev-vdW-DF2 force constants of an adsorbate by finite differences in the DFT code (68 atoms): 617 s on 16 vCPUs (AMD EPYC)."]}